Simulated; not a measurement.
{"formula": "NaLiY2S4", "space_group": "Imma", "property": "orbital make-up of the electronic states", "method": {"name": "r²SCAN, with Löwdin's projections of the states", "program": "our DFT code", "known_error": "In our tests on 61 crystals, our DFT code and VASP agreed within 0.05 eV on a centre and 1 point on a share nine times in ten, but another choice of orbitals often changes a share by 10 to 60% of itself, and typically moves a centre by 0.1 eV, or by 0.3 for an early metal's d and 0.7 for a metal's p."}, "notes": ["Our DFT code projects the states on free atoms' orbitals, made orthogonal by Löwdin's method, and our own script averages over energy, so counts and shares are approximate.", "A shell's centre is the mean energy of the middle 80% of its filled states, over all its element's atoms, and its marks are the means around their 10% and 90% points. Its count includes its share of the bonds, so a formally empty shell has one too.", "Energies are from the valence-band top, and states are counted down to −17 eV. A shell may have gaps between its marks, so its centre is a mean and needn't be a level. Weight in a distant band can pull a mark far out, and the centre too.", "The shares of the highest filled and the lowest empty state are means over any states that are degenerate with them. Those within 0.3 eV can differ, since a flatter band nearby can outweigh that state.", "The rest of the states lies in shells that aren't named, such as most elements' outer s, or in no orbital, as between the atoms. Most metals' empty p shells aren't projected on, so their neighbours' counts and shares take in part of that weight.", "The d shell of Y is wide enough to take in part of the neighbours' states, so its weight in the filled states can be too high.", "The remaining notes are on the crystal's structure and ground state.", "The gap in r²SCAN is typically 20 to 30% too narrow, by our tests."], "values": {"filled_shells": {"Y 4d": {"electrons_per_atom": 1.8, "centre_eV": null, "lower_mark_eV": null, "upper_mark_eV": -1.1}, "S 3p": {"electrons_per_atom": 4.9, "centre_eV": -1.56, "lower_mark_eV": -2.7, "upper_mark_eV": -0.5}}, "shares_within_0.3_eV_of_the_valence_band_top_percent": {"S 3p": 96, "Y 4d": 2, "the rest": 2}, "shares_within_0.3_eV_of_the_conduction_band_bottom_percent": {"Y 4d": 88, "S 3p": 6, "the rest": 6}, "shares_of_the_highest_filled_state_percent": {"S 3p": 98, "the rest": 2}, "shares_of_the_lowest_empty_state_percent": {"Y 4d": 91, "S 3p": 3, "the rest": 6}}, "structure": {"cell": {"a": 7.849, "b": 7.913, "c": 11.154}, "sites": [["Na", "4c", 0.25, 0.25, 0.25], ["Li", "4a", 0, 0, 0], ["Y", "4b", 0, 0, 0.5], ["Y", "4d", 0.25, 0.25, 0.75], ["S", "8h", 0, 0.0106, 0.7466], ["S", "8i", 0.2447, 0.25, 0.505]], "relaxed_in": "r²SCAN", "starting_structure": "a calculated one from the Alexandria database"}, "ground_state": {"method": "r²SCAN", "program": "our DFT code", "energy_above_hull_meV_per_atom": 10, "magnetic_order": "none"}, "notes_on_the_results": {"notes": ["Part of Y 4d lies far down, among the s bands, which pull its lower mark down to −11.2 eV, and can pull its centre too, which comes out at −2.92 eV, so neither is given as a value."]}, "run_times": {"this_property": ["Our DFT code, r²SCAN single point with density of states (16 atoms, 5×5×5 k-mesh, 10×10×10 k-mesh for the density of states): 41 s on 16 vCPUs (Intel Xeon)."]}}